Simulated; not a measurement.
{"formula": "CaLaAg4", "space_group": "Imm2", "property": "relaxed structure and formation energy", "method": {"name": "r²SCAN", "program": "dft", "known_error": "On alloys and other crystals with few anions or none in our tests, it missed measured formation enthalpies by 0.05 eV per atom and volumes by 1.5% on average. Its competing phases and elements may have used any of our builds. Put on one zero, their energies agreed within 0.13 meV per atom in nine of ten, but about one magnetic run in fifty ended in another state."}, "notes": ["A learned potential took the relaxation's first steps, and DFT finished it. No distortion of lower symmetry was looked for, except any that an order of spins or orbitals brings, so the crystal may be unstable against one.", "The hull is built from a list of measured and predicted phases of these elements, in the same method. Most of those were relaxed by a learned potential and then loosely by DFT, which in a few left the potential's cell as it was.", "In our tests the cohesive energies of 22 transition metals missed by 0.4 eV per atom on average, and a compound carries its elements' errors in proportion.", "The states at the Fermi level are averaged over about 0.1 eV.", "A label such as Ag1 counts that element's sites, in the structure's order.", "The formation energy is relative to fcc Ca, double hcp La and fcc Ag.", "Our list of phases has no other structure of this formula, so none was compared."], "values": {"formation_energy_eV_per_atom": -0.291, "energy_above_hull_meV_per_atom": 0, "cohesive_energy_eV_per_atom": 3.21, "band_gap_eV": 0.0, "states_at_fermi_level_per_eV_per_atom": 0.57, "unenhanced_sommerfeld_coefficient_mJ_per_K2_per_mol_of_atoms": 1.35, "density_g_per_cm3": 7.11, "volume_Å3_per_atom": 23.77, "magnetic_order": "none", "dimensions_of_bonding": 3, "is_polar": true, "nearest_neighbours_Å": {"Ag–Ag": 2.76, "La–Ag": 3.24, "Ca–Ag": 3.25}, "neighbours": {"Ca": "12 Ag at 3.25 to 3.41 Å and 2 La at 3.76 Å", "La": "12 Ag at 3.24 to 3.42 Å and 2 Ca at 3.76 Å", "Ag1": "4 Ag (2 at 2.76, 1 at 2.77 and 1 at 2.93 Å), 3 La (1 at 3.24 and 2 at 3.28 Å) and 3 Ca (1 at 3.39 and 2 at 3.41 Å)", "Ag2": "4 Ag (2 at 2.76, 1 at 2.77 and 1 at 2.94 Å), 3 Ca (1 at 3.25 and 2 at 3.27 Å) and 3 La (2 at 3.40 and 1 at 3.42 Å)"}, "lowest_mixture_of_other_formulas": [{"formula": "CaAg2", "space_group": "Imma", "share_of_atoms": 0.5, "formation_energy_eV_per_atom": -0.28, "structure_is_from": "the Materials Project"}, {"formula": "LaAg2", "space_group": "Imma", "share_of_atoms": 0.5, "formation_energy_eV_per_atom": -0.3, "structure_is_from": "the Materials Project"}], "energy_above_that_mixture_meV_per_atom": 0}, "structure": {"cell": {"a": 4.775, "b": 7.388, "c": 8.086}, "sites": [["Ca", "2a", 0, 0, 0], ["La", "2b", 0, 0.5, 0.088], ["Ag", "4d", 0, 0.198, 0.3779], ["Ag", "4d", 0, 0.3007, 0.7067]], "relaxed_in": "r²SCAN", "before_relaxation": {"source": "a calculated one from the Open Quantum Materials Database", "space_group": "Imm2", "cell": {"a": 4.789, "b": 7.228, "c": 8.182}, "sites": [["Ca", "2a", 0, 0, 0], ["La", "2b", 0, 0.5, 0.0828], ["Ag", "4d", 0, 0.2032, 0.376], ["Ag", "4d", 0, 0.2959, 0.7051]]}}, "notes_on_the_results": {"notes": ["The relaxed crystal is itself among the listed phases, one from OQMD.", "No lower state came from starting with parallel or opposed spins."]}, "run_times": {"relaxation_and_ground_state": ["The learned potential PET-MAD, first guess at the structure, which DFT may not use (6 atoms): 11 s on 4 vCPUs (AMD EPYC).", "r²SCAN single point, 7 runs: from 11 s (6 atoms, 256 k-points, light settings) to 44 s (12 atoms, 128 k-points, spin-polarised, light settings) on 4 vCPUs (AMD EPYC), summing to 2.6 min.", "r²SCAN single point, 3 runs (12 atoms, 128 k-points, spin-polarised, light settings): 15 to 17 s each on 16 vCPUs (AMD EPYC), summing to 48 s.", "r²SCAN relaxation (6 atoms, 288 k-points, 5 steps): 26 s on 4 vCPUs (AMD EPYC).", "r²SCAN single point with band energies (6 atoms, 360 k-points, bands at 231 k-points): 14 s on 16 vCPUs (AMD EPYC).", "Together these used 30 vCPU-minutes."]}}